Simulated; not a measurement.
{"formula": "Hf3Ge2P", "space_group": "Immm", "property": "Bader charges", "method": {"name": "r²SCAN, with Bader's analysis of the density", "program": "our DFT code", "known_error": "In our tests on over 100 crystals, our DFT code's and VASP's mean charges of an element differed by 0.01 e in the median, and by about 0.3 e at most, in perchlorates, where our DFT code's match a calculation with all the electrons."}, "notes": ["A Bader charge is not an oxidation state: in a salt it's usually smaller, and in an alloy it also counts how the atoms share the space.", "Our own script averages the atoms' charges, and gives any maximum of the density on a bond between two like atoms of a non-metal or metalloid to those atoms.", "Electrons between the atoms, as in an electride, count as an atom's unless the density has a maximum there.", "The values leave out spin–orbit coupling."], "structure": {"cell": {"a": 3.78, "b": 5.351, "c": 11.367}, "sites": [["Hf", "2a", 0, 0, 0], ["Hf", "4i", 0, 0, 0.3394], ["Ge", "4j", 0.5, 0, 0.1685], ["P", "2d", 0.5, 0, 0.5]], "relaxed_in": "r²SCAN", "starting_structure": "a calculated one from the Alexandria database"}, "values": {"mean_charges_e": {"Hf": 1.69, "Ge": -1.64, "P": -1.79}, "mean_basin_volumes_Å3": {"Hf": 14.1, "Ge": 24.6, "P": 23.5}}, "ground_state": {"method": "r²SCAN", "program": "our DFT code", "energy_above_hull_meV_per_atom": 16, "magnetic_order": "none"}, "run_times": {"this_property": ["Our DFT code, r²SCAN single point with Bader charges (6 atoms, 960 k-points): 35 s on 4 vCPUs (AMD EPYC)."]}}